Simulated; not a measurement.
{"formula": "Bi2CoRuO8", "space_group": "Cmmm", "property": "phonon spectrum", "method": {"name": "harmonic phonons by finite displacements in r²SCAN+U", "program": "The DFT code for the forces and phonopy 4.13 for the dynamical matrices, with our own scripts for the force constants, their interpolation and the sums", "known_error": "In our tests on crystals that r²SCAN makes magnetic metals, the highest optical frequency at Γ, without any longitudinal shift, was typically 4% from the measured one and at worst 19% (12 crystals), but it gave a stable ferromagnet (hcp Co) a large imaginary mode in two programs. Those tests had phonopy's usual interpolation, and not this one, which hasn't been tested against measurement. It's least sure for the softest sound waves, which it can make too stiff or too soft, and so for the displacements, above all in layers, chains or molecules."}, "notes": ["The force constants are from frozen waves at 8 distinct wavevectors, on a superlattice that is at least 9 Å across.", "Its magnetic state has less symmetry than its space group, as has any distortion that comes with it, which can split modes, and where it makes two kinds of one named point, the softer is listed.", "On a superlattice under 10 Å across the displacements may be off by 5% or more, since it has few of the long waves on which they rest.", "The sums over the modes are given whether or not the crystal survives to each temperature, and leave out anharmonicity, thermal expansion and the spins' part.", "The k-points can move a metal's low modes far: in our tests a denser mesh raised one by half in one metal, and made a large imaginary one real in another.", "An instability that the Fermi surface causes between the calculated wavevectors could be missed, as could a weak one to a uniform strain.", "The Debye temperature is that of a Debye spectrum with the same mean frequency, and can lie far from the usual one, which rests on the sound waves.", "Wavevectors q are in the reciprocal axes of the conventional cell.", "The vibrations are calculated without spin–orbit coupling, which can shift them with such heavy atoms.", "The remaining notes are on the crystal's structure and ground state.", "The magnetic orders were compared without spin–orbit coupling, which is strong on Ru, and can change which is lowest.", "r²SCAN+U can choose the wrong magnetic order, or give one to a crystal that really has none."], "caution": "Some of these results are doubtful; see the notes after them.", "values": {"has_imaginary_modes": false, "highest_frequency_cm-1": 680, "optical_frequencies_at_gamma_cm-1": [63, 102, 115, 138, 142, 194, 205, 218, 221, 227, 235, 236, 236, 264, 266, 301, 333, 378, 406, 431, 447, 466, 467, 470, 471, 479, 510, 527, 530, 543, 589, 596, 643], "frequencies_at_zone_boundary_cm-1": {"q = (1, 0, 0)": [44, 72, 72, 82, 132, 137, 139, 181, 191, 195, 209, 214, 218, 221, 227, 244, 247, 256, 309, 344, 382, 417, 429, 448, 451, 467, 471, 472, 476, 477, 531, 532, 551, 578, 579, 680], "q = (0, 0, 1/2)": [51, 65, 67, 86, 138, 139, 154, 171, 181, 185, 200, 202, 206, 216, 223, 254, 257, 289, 297, 325, 390, 398, 448, 452, 455, 455, 459, 490, 505, 515, 533, 544, 564, 580, 587, 645], "q = (1, 0, 1/2)": [68, 77, 82, 98, 157, 165, 172, 181, 182, 194, 196, 199, 207, 213, 229, 247, 253, 280, 297, 325, 398, 407, 426, 447, 450, 456, 465, 466, 466, 489, 537, 540, 545, 581, 592, 677], "q = (1/2, 1/2, 0)": [71, 79, 111, 115, 132, 135, 141, 152, 165, 179, 202, 206, 212, 220, 238, 262, 265, 275, 300, 325, 363, 387, 430, 435, 439, 446, 461, 491, 512, 515, 527, 548, 571, 579, 584, 654], "q = (1/2, 1/2, 1/2)": [92, 102, 108, 115, 123, 134, 151, 177, 179, 192, 200, 212, 216, 216, 227, 257, 258, 267, 292, 304, 348, 388, 414, 424, 434, 447, 478, 487, 492, 531, 547, 548, 572, 580, 582, 654]}, "dispersion_cm-1": {"(ζ, 0, 0)": {"ζ = 0": [0, 0, 0, 63, 102, 115, 138, 142, 194, 205, 218, 221, 227, 235, 236, 236, 264, 266, 301, 333, 378, 406, 431, 447, 466, 467, 470, 471, 479, 510, 527, 530, 543, 589, 596, 643], "ζ = 1/2*": [45, 68, 74, 120, 128, 131, 143, 150, 157, 189, 197, 200, 216, 232, 246, 257, 263, 271, 315, 325, 379, 422, 429, 438, 439, 460, 464, 485, 507, 510, 527, 537, 553, 581, 582, 646], "ζ = 1": [44, 72, 72, 82, 132, 137, 139, 181, 191, 195, 209, 214, 218, 221, 227, 244, 247, 256, 309, 344, 382, 417, 429, 448, 451, 467, 471, 472, 476, 477, 531, 532, 551, 578, 579, 680]}, "(0, ζ, 0)": {"ζ = 0": [0, 0, 0, 63, 102, 115, 138, 142, 194, 205, 218, 221, 227, 235, 236, 236, 264, 266, 301, 333, 378, 406, 431, 447, 466, 467, 470, 471, 479, 510, 527, 530, 543, 589, 596, 643], "ζ = 1/2*": [48, 58, 64, 115, 133, 137, 142, 147, 191, 206, 210, 219, 221, 227, 239, 244, 255, 274, 278, 341, 367, 397, 428, 435, 453, 465, 470, 477, 487, 497, 526, 529, 559, 585, 590, 670], "ζ = 1": [44, 72, 72, 82, 132, 137, 139, 181, 191, 195, 209, 214, 218, 221, 227, 244, 247, 256, 309, 344, 382, 417, 429, 448, 451, 467, 471, 472, 476, 477, 531, 532, 551, 578, 579, 680]}, "(0, 0, ζ)": {"ζ = 0": [0, 0, 0, 63, 102, 115, 138, 142, 194, 205, 218, 221, 227, 235, 236, 236, 264, 266, 301, 333, 378, 406, 431, 447, 466, 467, 470, 471, 479, 510, 527, 530, 543, 589, 596, 643], "ζ = 1/4*": [33, 40, 69, 79, 99, 118, 158, 159, 188, 200, 209, 210, 211, 226, 229, 247, 259, 283, 296, 330, 385, 413, 437, 448, 458, 461, 463, 480, 486, 516, 530, 538, 551, 586, 592, 644], "ζ = 1/2": [51, 65, 67, 86, 138, 139, 154, 171, 181, 185, 200, 202, 206, 216, 223, 254, 257, 289, 297, 325, 390, 398, 448, 452, 455, 455, 459, 490, 505, 515, 533, 544, 564, 580, 587, 645]}}, "density_of_states": {"bin_width_cm-1": 40, "percent_of_modes": [0, 5, 7, 8, 9, 12, 9, 4, 2, 4, 7, 10, 6, 7, 7, 0, 3, 0]}, "mean_frequency_cm-1": 326, "mean_frequency_by_element_cm-1": {"Bi": 141, "Co": 204, "Ru": 247, "O": 397}, "debye_temperature_of_the_mean_frequency_K": 625, "widest_gap_cm-1": 43, "branch_groups": [{"branches": 35, "range_cm-1": [0, 596], "kinetic_energy_percent": {"O": 66, "Bi": 17}}, {"branches": 1, "range_cm-1": [639, 680], "kinetic_energy_percent": {"O": 99}}], "zero_point_energy_meV_per_atom": 60.5, "vibrational_free_energy_meV_per_atom": {"50 K": 60, "100 K": 59, "200 K": 49, "298 K": 31, "600 K": -60, "1000 K": -238}, "vibrational_entropy_J_per_K_mol_atoms": {"50 K": 1.4, "100 K": 5.2, "200 K": 13.7, "298 K": 20.9, "600 K": 36.2, "1000 K": 48.5}, "isochoric_heat_capacity_J_per_K_mol_atoms": {"50 K": 3.1, "100 K": 8.4, "200 K": 16.0, "298 K": 19.8, "600 K": 23.4, "1000 K": 24.4}, "isochoric_specific_heat_at_298_K_J_per_g_K": 0.337, "mean_on_site_force_constant_N_per_m": {"Bi": 343, "Co": 167, "Ru": 437, "O": 170}, "rms_displacement_along_one_axis_at_298_K_Å": {"Bi": 0.063, "Co": 0.072, "Ru": 0.056, "O": 0.085}, "rms_displacement_along_one_axis_at_0_K_Å": {"Bi": 0.028, "Co": 0.04, "Ru": 0.03, "O": 0.058}, "rms_displacement_by_axis_at_298_K_Å": {"Bi": {"a": 0.075, "b": 0.06, "c": 0.052}, "Co": {"a": 0.064, "b": 0.085, "c": 0.066}, "Ru": {"a": 0.056, "b": 0.056, "c": 0.054}, "O": {"a": 0.09, "b": 0.092, "c": 0.071}}}, "structure": {"cell": {"a": 6.673, "b": 6.637, "c": 6.667}, "sites": [["Bi", "4k", 0, 0, 0.247], ["Co", "2b", 0.5, 0, 0], ["Ru", "2c", 0.5, 0, 0.5], ["O", "4g", 0.2044, 0, 0], ["O", "4h", 0.2072, 0, 0.5], ["O", "8n", 0, 0.3181, 0.2653]], "relaxed_in": "r²SCAN+U (U = 2.3 eV on Co)", "starting_structure": "a calculated one from the Alexandria database"}, "ground_state": {"method": "r²SCAN+U", "program": "dft", "energy_above_hull_meV_per_atom": 76, "magnetic_order": "antiferromagnetic"}, "notes_on_the_results": {"notes": ["For the interpolation, each force constant is shared among its pair's periodic images, with weights that fall as the seventh power of their distance, and the shares are then adjusted to meet Born and Huang's conditions of rotational invariance and zero stress. That leaves the modes at the superlattice's own wavevectors as they were calculated.", "With so small a gap the electrons are smeared by 0.15 eV, as a metal's are, which can put some of them across it.", "The band gap in r²SCAN+U is too small for Born charges, so the LO–TO splitting is left out near Γ, and the top of each band of modes may be too low. So may the highest frequency, and any gap between the bands may be too wide or not be real.", "The zone's boundary is listed only where a wave doubles the cell. The softest mode there has 85% of its kinetic energy on Bi and 15% on O, and moves the atoms mostly along a. Bi moves furthest.", "It's calculated as a metal, without LO–TO splitting, so if the real crystal has a gap, the top of each band of modes may be too low.", "The forces are those of its calculated antiferromagnetic order at 0 K.", "The dispersion's lines are in the reciprocal axes of the conventional cell, and run from Γ up to the wave that doubles the primitive cell. A point with * is interpolated, which is least sure for the lowest branches, and can make a real mode imaginary, or an imaginary one real. On a superlattice under 10 Å across, a low mode with * can be off by half or more, as one was in our test of HfVGe. The moments make some equivalent directions unlike. Each line is only one of those, and its indices don't say which. Without the LO–TO splitting, its longitudinal modes may be too low at ζ = 0, and any interpolated point is less sure.", "The remaining notes are on the crystal's structure and ground state.", "In its magnetic order, a distortion shifts atoms by up to 0.03 Å, which is averaged out in the structure that is given.", "The crystal has moments on Ru, which has no U, and in our tests on such compounds so narrow a gap in r²SCAN+U was typically a seventh of HSE06's."]}, "run_times": {"this_property": ["r²SCAN+U single point, 102 runs (spin-polarised): from 19 s (24 atoms, 240 k-points) to 19 min (48 atoms, 120 k-points) on 16 vCPUs, summing to 5.4 h.", "phonopy, phonon spectrum and thermal properties from given force constants (12 atoms): 2 s on 4 vCPUs (Intel Xeon).", "phonopy, phonon spectrum and thermal properties from given force constants (12 atoms): 1 s on 1 vCPU (Intel Xeon).", "phonopy, phonon density of states from given force constants (12 atoms): 1 s on 1 vCPU (Intel Xeon).", "phonopy, phonon dispersion from given force constants (12 atoms): 1 s on 1 vCPU (Intel Xeon).", "Together these used 86 vCPU-hours."]}}